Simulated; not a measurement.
{"formula": "CuSeO3", "space_group": "P2_1/c", "property": "magnetic ground state among collinear orders", "method": {"name": "r²SCAN", "program": "dft", "known_error": "On insulators without a U in our tests, it told rightly whether a magnet has a net moment or is an antiferromagnet in 124 of 135, missed measured ordered moments by 0.4 μB on average, and gave an order to 9 of 22 that really have none. Its competing phases and elements may have used any of our builds. Put on one zero, their energies agreed within 0.13 meV per atom in nine of ten, but about one magnetic run in fifty ended in another state."}, "notes": ["The moments are spins alone, and a site's is that within a sphere whose radius is about 0.4 of its atom's shortest bond.", "A label such as Cu1 counts that element's sites, in the structure's order."], "caution": "Some of these results are doubtful; see the notes after them.", "structure": {"cell": {"a": 7.726, "b": 8.307, "c": 10.634, "beta": 127.54}, "sites": [["Cu", "4e", 0.0564, 0.2041, 0.0279], ["Cu", "4e", 0.2963, 0.0983, 0.8847], ["Se", "4e", 0.1475, 0.0335, 0.3294], ["Se", "4e", 0.4053, 0.6367, 0.2095], ["O", "4e", 0.0279, 0.5689, 0.3696], ["O", "4e", 0.0384, 0.0604, 0.6594], ["O", "4e", 0.1619, 0.221, 0.4104], ["O", "4e", 0.2499, 0.6981, 0.6604], ["O", "4e", 0.3532, 0.2209, 0.2293], ["O", "4e", 0.4586, 0.5829, 0.3888]], "relaxed_in": "r²SCAN", "starting_structure": "a measured one from the Crystallography Open Database"}, "values": {"magnetic_order": "antiferromagnetic", "kind_of_order_is_decided_in_this_method": true, "net_moment_μB_per_formula_unit": 0.0, "site_moments_μB": {"Cu1": [0.68, -0.68], "Cu2": [0.68, -0.68], "O1": [0.08, -0.08], "O2": [0.09, -0.09], "O3": [0.1, -0.1], "O4": [0.05, -0.05], "O5": [0.04, -0.04]}, "list_of_orders": [{"order": "the ground state's order (spins opposed in all of the Cu2–Cu2 pairs at 3.00 Å, none of the Cu1–Cu2 pairs at 3.16 Å, none of the Cu1–Cu1 pairs at 3.46 Å, none of the Cu1–Cu2 pairs at 3.46 Å and none at 4.20 Å)", "energy_meV_per_magnetic_atom": -10.2}, {"order": "spins opposed in all of the Cu2–Cu2 pairs at 3.00 Å, all of the Cu1–Cu2 pairs at 3.16 Å, all of the Cu1–Cu1 pairs at 3.46 Å, none of the Cu1–Cu2 pairs at 3.46 Å and none at 4.20 Å", "energy_meV_per_magnetic_atom": -8.3}, {"order": "spins opposed in all of the Cu2–Cu2 pairs at 3.00 Å, half of the Cu1–Cu2 pairs at 3.16 Å, all of the Cu1–Cu1 pairs at 3.46 Å, half of the Cu1–Cu2 pairs at 3.46 Å and half at 4.20 Å", "energy_meV_per_magnetic_atom": -8.1}, {"order": "spins opposed in all of the Cu2–Cu2 pairs at 3.00 Å, none of the Cu1–Cu2 pairs at 3.16 Å, all of the Cu1–Cu1 pairs at 3.46 Å, all of the Cu1–Cu2 pairs at 3.46 Å and all at 4.20 Å", "energy_meV_per_magnetic_atom": -6.2}, {"order": "parallel spins", "energy_meV_per_magnetic_atom": 0}]}, "measured": ["The measured magnetic order is antiferromagnetic, in a non-collinear pattern, at 1.5 K, by neutron diffraction, on a powder and a single crystal (Cvitanić et al., arXiv:1801.01431, 2018).", "The measured ordered moment of its Cu atoms is 0.73 μB, the larger of two copper sites' moments, at 1.5 K, by neutron diffraction, on a powder and a single crystal (Cvitanić et al., arXiv:1801.01431, 2018).", "A real order can be non-collinear, or repeat over a longer distance than any of the few arrangements that are calculated.", "An ordered moment that is measured by neutrons includes the orbital part, and in an antiferromagnet is lowered by zero-point fluctuations of the spins, while a calculated one is the spin within a sphere.", "Measured on CuSeO3 (Pnma): saturation moment per atom 0.14 μB (powder, magnetometry).", "Measured on CuSeO3 (Pnma): saturation moment per atom 0.16 μB (powder, SQUID magnetometry in 1 T)."], "ground_state": {"method": "r²SCAN", "program": "dft", "energy_above_hull_meV_per_atom": 0}, "notes_on_the_results": {"notes": ["By their coarse meshes of k-points, the list's energies can be several meV off.", "Spins are opposed in all of the Cu2–Cu2 pairs at 3.03 Å and in none of the Cu1–Cu2 pairs at 3.16 Å. The pairs that O bridges at over 140° are Cu–O–Cu at 4.21 Å (150°), all parallel.", "This is the lowest state found from 54 collinear starts. The list's distances and energies, per Cu, are from rougher runs with fewer k-points, on the structure relaxed from parallel spins. With the two compared states relaxed and with the full k-points, this state lies 11.2 meV per Cu below parallel spins. The list leaves out further states, from −7.5 up.", "Without a U, the gap in r²SCAN of a compound with moments on an open d shell can be several times too narrow."]}}